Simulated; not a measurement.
{"formula": "NaMg4Bi3", "space_group": "R-3m", "property": "effective masses", "method": {"name": "r²SCAN+rVV10 without spin–orbit coupling or phonons, as the bare bands' conductivity masses, averaged over each edge's carriers at 300 K", "program": "The DFT code and BoltzTraP2 26.3.1", "known_error": "In our tests on two lead chalcogenides, of whose gaps spin–orbit coupling takes much, masses without it were about four times the measured ones or more."}, "notes": ["A carrier's mass is the harmonic mean over directions.", "The distance to the next band is the least at one k-point, among the states within 0.1 eV of the edge.", "Spin–orbit coupling splits a degenerate valence top, and can make the holes' density-of-states mass lighter.", "The remaining notes are on the crystal's structure and ground state.", "Without spin–orbit coupling, the gap in r²SCAN+rVV10 of a compound of Pb, Bi or Po can be far wider than the real one, as it is in PbTe and Bi₂Te₃.", "With spin–orbit coupling a gap in r²SCAN+rVV10 is usually too narrow, so it needn't be nearer the real one than the gap without."], "caution": "Some of these results are doubtful; see the notes after them.", "values": {"electron_mass_mₑ": 0.082, "electron_masses_by_direction_mₑ": {"in the ab plane": 0.07, "along c": 0.12}, "electron_density_of_states_mass_mₑ": 0.074, "effective_density_of_conduction_states_at_300_K_per_cm3": 5e+17, "conduction_bottom_at": "Γ", "distance_to_the_next_conduction_band_eV": 0.7, "hole_mass_mₑ": 0.72, "hole_masses_by_direction_mₑ": {"in the ab plane": 0.58, "along c": 1.4}, "hole_density_of_states_mass_mₑ": 1.3, "effective_density_of_valence_states_at_300_K_per_cm3": 3.6e+19, "valence_top_at": "Γ", "distance_to_the_next_valence_band_eV": 0.0}, "structure": {"cell": {"a": 4.786, "c": 35.585}, "sites": [["Na", "3a", 0, 0, 0], ["Mg", "6c", 0, 0, 0.2011], ["Mg", "6c", 0, 0, 0.4081], ["Bi", "3b", 0, 0, 0.5], ["Bi", "6c", 0, 0, 0.2804]], "relaxed_in": "r²SCAN+rVV10", "starting_structure": "a guess, made by putting other elements into another crystal's structure, and relaxing or resizing it with learned potentials"}, "ground_state": {"method": "r²SCAN+rVV10", "program": "dft", "energy_above_hull_meV_per_atom": 0, "magnetic_order": "none"}, "notes_on_the_results": {"notes": ["Spin–orbit coupling, which is left out, takes much of HSE06's gap, so the real masses may be far from these, and even several times lighter.", "Two bands meet at the valence top, to within 5 meV.", "With spin–orbit coupling HSE06 leaves little or no gap, so the real crystal may be a semimetal without these band edges."]}, "run_times": {"this_property": ["r²SCAN+rVV10 single point with band energies (8 atoms, 100 k-points, bands at 42 k-points): 8 s on 4 vCPUs (AMD EPYC).", "r²SCAN+rVV10 single point with band energies, 5 runs (8 atoms, 100 k-points): from 9 s (bands at 136 k-points) to 12 s (bands at 108 k-points) on 16 vCPUs (Intel Xeon), summing to 51 s.", "BoltzTraP2, band interpolation and Boltzmann transport (8 atoms, 6 bands, 471 irreducible k-points): 20 s on 4 vCPUs (AMD EPYC).", "Together these used 15 vCPU-minutes."]}}